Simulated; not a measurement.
{"formula": "CrPt12In3", "space_group": "P4/mmm", "property": "magnetic ground state among collinear orders", "method": {"name": "r²SCAN", "program": "dft", "known_error": "On metals of V to Ni other than oxides and halides in our tests, it told rightly whether a magnet has a net moment or is an antiferromagnet in 82 of 96, made strong magnets' net moments 14% too large on average, and gave moments to 13 of 22 that have no magnetic order. Its competing phases and elements may have used any of our builds. Put on one zero, their energies agreed within 0.13 meV per atom in nine of ten, but about one magnetic run in fifty ended in another state."}, "notes": ["The moments are spins alone, and a site's is that within a sphere whose radius is about 0.4 of its atom's shortest bond.", "A label such as Pt4 counts that element's sites, in the structure's order.", "The values with spin–orbit coupling rest on a further run, with no atom moved and the spins started along c. All the others leave it out.", "r²SCAN puts the magnetic metals Cr, Fe and Co too low in energy beside many of their compounds, so one that has been made can seem unstable, most of all where that element is among its competing phases.", "Plain r²SCAN's moments in the antiferromagnetic metals that we tested were about right where the measured ones are large, but 1 to 2 μB too high where those are about 2 μB or less. Plain r²SCAN also gives moments, small or large, to many metals that have no magnetic order."], "caution": "Some of these results are doubtful; see the notes after them.", "structure": {"cell": {"a": 3.997, "c": 15.86}, "sites": [["Cr", "1a", 0, 0, 0], ["Pt", "1c", 0.5, 0.5, 0], ["Pt", "1d", 0.5, 0.5, 0.5], ["Pt", "2h", 0.5, 0.5, 0.2447], ["Pt", "4i", 0, 0.5, 0.1172], ["Pt", "4i", 0, 0.5, 0.3728], ["In", "1b", 0, 0, 0.5], ["In", "2g", 0, 0, 0.2471]], "relaxed_in": "r²SCAN", "starting_structure": "a calculated one from the Alexandria database"}, "values": {"magnetic_order": "antiferromagnetic", "kind_of_order_is_decided_in_this_method": true, "net_moment_μB_per_formula_unit": 0.0, "site_moments_μB": {"Cr": [2.98, -2.98], "Pt4": [0.03, -0.03, 0.0]}, "with_spin_orbit": {"sizes_of_spin_moments_μB": {"Cr": 2.98}}, "without_it_on_the_same_k_points": {"sizes_of_spin_moments_μB": {"Cr": 2.97}}, "list_of_orders": [{"order": "the ground state's order (spins opposed in half of the Cr–Cr pairs at 3.99 Å and all at 15.93 Å)", "energy_meV_per_magnetic_atom": -2.8}, {"order": "spins opposed in half of the Cr–Cr pairs at 3.99 Å and none at 15.93 Å", "energy_meV_per_magnetic_atom": -0.1}, {"order": "parallel spins", "energy_meV_per_magnetic_atom": 0}, {"order": "spins opposed in none of the Cr–Cr pairs at 3.99 Å and all at 15.93 Å", "energy_meV_per_magnetic_atom": 3.1}, {"order": "spins opposed in all of the Cr–Cr pairs at 3.99 Å and none at 15.93 Å", "energy_meV_per_magnetic_atom": 30}]}, "ground_state": {"method": "r²SCAN", "program": "dft", "energy_above_hull_meV_per_atom": 1}, "notes_on_the_results": {"notes": ["By their coarse meshes of k-points, the list's energies can be several meV off.", "Spins are opposed in half of the Cr–Cr pairs at 4.00 Å and in all at 5.65 Å. The spins form alternating (101) layers, 3.9 Å apart.", "This is the lowest state found from eight collinear starts. The list's distances and energies, per Cr, are from rougher runs with fewer k-points, on the structure relaxed from parallel spins. With the two compared states relaxed and with the full k-points, this state lies 13.3 meV per Cr below parallel spins. The list leaves out further states, from +15.8 up."]}}